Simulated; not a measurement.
{"film": "amorphous In–Ga–Zn oxide (In:Ga:Zn = 2:1:2)", "defect": "one H in an oxygen vacancy", "method": "Plane-wave PAW DFT in VASP 6.6.1, with the potentials In_d, Ga_d_GW, Zn, O and H, at 450 eV, in a periodic amorphous cell of about 72 metal atoms, made self-consistent at the one k-point (¼, ¼, ¼). Each run begins with a rough one in PBEsol, which in a charged cell gives a BRMIX warning, as it starts from neutral atoms. Every run is a single point at a structure that r²SCAN relaxed in our DFT code, in a cell that a learned potential had quenched. A defect's structure is a minimum from a search about one site. It needn't be the lowest there, nor its charge the stable one. The cell has one defect for about 100 O, and a uniform background cancels any charge. Its O are matched to the perfect film's by the least movement, which also names any vacant site, and a distance from the defect is from the nearest of that site and its H. r²SCAN and LAK are meta-GGAs, and HSE06 is a screened hybrid. A quadrupole coupling, as NMR sees it, is C_Q = eQV_zz/h, where V_zz is the largest principal value in size of the electric field gradient at the nucleus, with the atoms at rest and no spin. η is that tensor's asymmetry, from 0 to 1, and near 1 the sign of C_Q means little. Q is 2.85783 for ²H, −25.58 for ¹⁷O, 772 for ¹¹⁵In, 107 for ⁷¹Ga and 122 for ⁶⁷Zn, in mb (Pyykkö, Mol. Phys. 116, 1328, 2018), the last good to 8%. The cores are frozen, so their polarisation is left out. The atoms described are any H, any hydroxyl's O, the nearest metal to any H on metal and, where electrons are trapped, the nearby metal or pair of metals whose spheres gain most s electrons in r²SCAN. Beside an H, those must also match the metals that hold the electrons in our DFT code. If that leaves no O or no metal, the most changed one is added, which is that within 4 Å whose 1s level the defect moves most, up or down. In, Ga and Zn count as bonded to O within 2.65, 2.35 and 2.5 Å, and to H within 2.45, 2.2 and 2.25, and H to O within 1.3.", "film's_making": "The film is modelled by 7 cubic, periodic and stoichiometric cells of 161 atoms, with no surface and no hydrogen of their own. A learned potential cooled each from a melt, at 10 K/ps from 1,900 to 700 K, at no pressure. 1 more of this film's cells was dropped for beginning to crystallise. r²SCAN relaxed the cells to zero pressure, though a cube keeps a shear stress of about 1 GPa, and aged them: it put a vacancy (neutral, and +2) or a proton at each O, or a hydride beside each metal atom, relaxed, undid that and relaxed again, and kept any form that was over 0.04 eV lower with no O–O or metal–metal bond. A wider search can still find lower ones. A sputtered or ALD film isn't made so, and its structure may differ.", "known_errors": "Against PySCF's r²SCAN with all electrons in 11 small molecules, the gradients at In, Ga and Zn were on average 10 to 12% too small with the usual potentials, and 2 to 4% with semicore ones, which free the next s and p shells. With either they were about 4% too small at O, and 3% too large at H. In four cells of amorphous InGaZnO₄, semicore potentials raised In's by 10%, Ga's by 9% and Zn's by 4%. No value here is corrected for that. In five defects' cells with the usual potentials, a cutoff of 600 eV or four k-points moved an element's in r²SCAN by under 1% on average. No larger cell was tried, and no second code has repeated a film.", "lab_check": "Against seven measured couplings of Zn, Ga and O in crystalline oxides and hydroxides, r²SCAN's median miss was 20%, which misses our bar of 15%, LAK's 20% and HSE06's 18%. r²SCAN's were 20 to 26% too small at three Ga, 43% at the one Zn, and up to 17% too large at three O. With semicore potentials, which we tried afterwards, its median miss was 18%. We found none at In or H, or in a film.", "series": "Quadrupole couplings: single H atoms in oxygen vacancies in amorphous In–Ga–Zn oxide (In:Ga:Zn = 2:1:2)", "cell": {"name": "cell 2, site 93", "atoms_with_no_defect": "In28 Ga14 Zn28 O91", "side_Å": 12.71, "film's_density_g/cm³": 6.03}, "charge": "−1", "hydrogen_is": "H on metal", "metals_about_the_vacant_site_in_the_perfect_film": "In2GaZn", "atoms_within_4_Å_of_the_defect_or_described_below,_by_their_numbers_in_this_cell,_xyz_in_Å": "the vacant site: -0.25 -0.42 -0.03; H 160: 0.00 0.00 0.00; Zn 44: 1.59 -0.10 -0.07; In 24: -1.36 -1.08 1.54; In 6: -1.33 1.85 -0.41; O 128: -2.12 -1.79 -0.36; Ga 28: -0.84 -2.49 -1.40; O 93: 0.32 1.88 -1.96; O 113: 0.44 -1.72 -2.43; O 83: 0.09 2.65 0.97; O 109: -2.70 0.58 0.97; O 149: -0.50 0.26 3.00; Zn 59: 0.67 0.10 -3.00; O 118: 2.66 -0.55 1.47; O 132: -2.58 0.87 -1.86; O 102: 2.76 -0.38 -1.66; O 122: 0.00 -3.69 -0.27; O 139: 2.89 1.64 -0.12; In 19: 0.44 -3.31 1.75; In 13: -3.67 -0.48 -0.73; Ga 36: 1.91 2.59 -1.38; Zn 61: 0.33 2.08 2.84", "about_this_form": ["A wider search in r²SCAN has since found a lower form at this site and charge.", "Its H is bonded as at charge +1, and metals nearby trap the two further electrons. Except in Ga-rich films with no In, such forms nearly always lie over their site's form at +1 in HSE06, even with the Fermi level at the conduction edge."], "nuclei": [{"nucleus": "²H of atom 160", "is": "an H on metal", "neighbours_(and_how_many_O_each_metal_has)": "Zn at 1.60 Å (3 O), In at 2.31 Å (5 O), In at 2.32 Å (4 O); nearest O at 2.73 and 2.80 Å", "C_Q_MHz": {"r²SCAN": 0.061, "LAK": 0.063, "HSE06": 0.063}, "η": {"r²SCAN": 0.26, "LAK": 0.27, "HSE06": 0.26}}, {"nucleus": "¹⁷O of atom 118", "is": "the most changed O within 4 Å", "neighbours_(and_how_many_O_each_metal_has)": "Ga at 1.83 Å (4 O), Zn at 1.93 Å (3 O), In at 2.16 Å (6 O)", "from_the_defect_Å": 3.09, "in_the_perfect_film": "Ga at 1.87 Å (4 O), Zn at 1.99 Å (4 O), In at 2.22 Å (6 O), In at 2.51 Å (6 O)", "moved_from_there_Å": 0.43, "in_the_perfect_film_in_r²SCAN": {"C_Q_MHz": -1.97, "η": 0.41}, "C_Q_MHz": {"r²SCAN": 3.75, "LAK": 3.54, "HSE06": 3.89}, "η": {"r²SCAN": 0.65, "LAK": 0.66, "HSE06": 0.65}}, {"nucleus": "⁶⁷Zn of atom 44", "is": "the nearest metal to an H on metal", "neighbours": "O at 1.93, 1.99 and 2.17 Å; H at 1.60 Å; nearest metal Ga at 2.82 Å", "from_the_defect_Å": 1.6, "in_the_perfect_film": "O at 1.88, 1.99, 2.00 and 2.12 Å; nearest metal Ga at 2.82 Å", "moved_from_there_Å": 0.09, "in_the_perfect_film_in_r²SCAN": {"C_Q_MHz": 30.8, "η": 0.57}, "C_Q_MHz": {"r²SCAN": 31.0, "LAK": 31.7, "HSE06": 31.7}, "η": {"r²SCAN": 0.58, "LAK": 0.57, "HSE06": 0.59}}, {"nucleus": "¹¹⁵In of atom 19", "is": "a metal with a share of the trapped electrons", "neighbours": "O at 2.10, 2.12, 2.12 and 2.64 Å; nearest metal In at 2.88 Å", "from_the_defect_Å": 3.46, "in_the_perfect_film": "O at 2.08, 2.08, 2.08, 2.10 and 2.28 Å; nearest metal Ga at 3.20 Å", "moved_from_there_Å": 0.66, "s_electrons_gained_in_r²SCAN": 0.12, "in_the_perfect_film_in_r²SCAN": {"C_Q_MHz": -233, "η": 0.85}, "C_Q_MHz": {"r²SCAN": 178, "LAK": 187, "HSE06": 192}, "η": {"r²SCAN": 0.74, "LAK": 0.86, "HSE06": 0.74}}, {"nucleus": "¹¹⁵In of atom 24", "is": "a metal with a share of the trapped electrons", "neighbours": "O at 2.16, 2.17, 2.20 and 2.25 Å; H at 2.32 Å; nearest metal In at 2.88 Å", "from_the_defect_Å": 2.04, "in_the_perfect_film": "O at 2.16, 2.17, 2.17, 2.19, 2.24 and 2.28 Å; nearest metal Ga at 3.03 Å", "moved_from_there_Å": 0.17, "s_electrons_gained_in_r²SCAN": 0.1, "in_the_perfect_film_in_r²SCAN": {"C_Q_MHz": 129, "η": 0.2}, "C_Q_MHz": {"r²SCAN": 253, "LAK": 261, "HSE06": 266}, "η": {"r²SCAN": 0.36, "LAK": 0.42, "HSE06": 0.38}}], "other_atoms_within_4_Å": {"columns": "the atom (and its neighbours), its distance from the defect in Å, C_Q in MHz in the perfect film in r²SCAN, the same here in r²SCAN, LAK and HSE06, and η here in r²SCAN", "rows": ["In 6 (5 O and 1 H, was 6 O) 2.31 202 200 197 212 0.47", "O 128 (In2Ga, was In2GaZn) 2.34 2.77 4.52 4.23 4.68 0.62", "Ga 28 (4 O, was 5 O) 2.54 -31.1 -22.5 -22.5 -23.5 0.87", "O 93 (InGaZn2) 2.73 -1.37 -1.59 -1.50 -1.69 0.70", "O 113 (InGaZn) 2.81 5.01 4.81 4.49 5.01 0.30", "O 83 (InGaZn) 2.83 4.06 4.79 4.48 4.98 0.49", "O 109 (In3Ga) 2.83 -1.17 -1.39 -1.29 -1.46 0.23", "O 149 (In3Zn) 3.05 2.90 2.30 2.17 2.35 0.38", "Zn 59 (4 O) 3.07 18.3 17.8 18.3 18.3 0.95", "O 132 (In3) 3.23 4.92 5.17 4.64 5.53 0.19", "O 102 (InGaZn) 3.24 2.93 3.27 3.03 3.45 0.69", "O 122 (In2Ga) 3.29 5.21 4.31 3.99 4.54 0.20", "O 139 (InGa2Zn) 3.33 -3.36 -3.56 -3.40 -3.72 0.51", "In 13 (5 O) 3.50 264 259 255 276 0.52", "Ga 36 (4 O) 3.50 10.0 9.4 9.4 9.6 0.70", "Zn 61 (4 O, was 5 O) 3.54 14.5 26.3 26.8 26.6 0.13"]}, "run_times": ["r²SCAN ground state, with core levels and field gradients, in VASP, 2 runs (161 atoms): 639 to 660 s each on 16 vCPUs (AMD EPYC, Intel Xeon).", "LAK ground state, with core levels and field gradients, in VASP (161 atoms): 789 s on 16 vCPUs (Intel Xeon).", "HSE06 ground state, with core levels and field gradients, in VASP (161 atoms): 3,484 s on 16 vCPUs (Intel Xeon)."]}